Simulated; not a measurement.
{"formula": "V5Si3B", "space_group": "P6_3/mcm", "property": "orbital make-up of the electronic states", "method": {"name": "r²SCAN, with Löwdin's projections of the states", "program": "our DFT code", "known_error": "In our tests on 61 crystals, our DFT code and VASP agreed within 0.05 eV on a centre and 1 point on a share nine times in ten, but another choice of orbitals often changes a share by 10 to 60% of itself, and typically moves a centre by 0.1 eV, or by 0.3 for an early metal's d and 0.7 for a metal's p."}, "notes": ["Our DFT code projects the states on free atoms' orbitals, made orthogonal by Löwdin's method, and our own script averages over energy, so counts and shares are approximate.", "A shell's centre is the mean energy of the middle 80% of its filled states, over all its element's atoms, and its marks are the means around their 10% and 90% points. Its count includes its share of the bonds, so a formally empty shell has one too.", "Energies are from the Fermi level, and states are counted down to −17 eV. A shell may have gaps between its marks, so its centre is a mean and needn't be a level. Weight in a distant band can pull a mark far out, and the centre too.", "Densities of states are of both spins, and are converged to about 5%, except beside narrow peaks and in dips. Those at the Fermi level are averaged over about 0.1 eV, so beside a steep edge they take in its tail.", "The rest of the states lies in shells that aren't named, such as most elements' outer s, or in no orbital, as between the atoms. Most metals' empty p shells aren't projected on, so their neighbours' counts and shares take in part of that weight."], "structure": {"cell": {"a": 7.17, "c": 4.806}, "sites": [["V", "4d", "1/3", "2/3", 0], ["V", "6g", 0.2475, 0, 0.25], ["Si", "6g", 0.5978, 0, 0.25], ["B", "2b", 0, 0, 0]], "relaxed_in": "r²SCAN", "starting_structure": "a calculated one from the Materials Project"}, "values": {"filled_shells": {"V 3d": {"electrons_per_atom": 4.1, "centre_eV": -2.37, "lower_mark_eV": -5.5, "upper_mark_eV": -0.5}, "Si 3p": {"electrons_per_atom": 3.0, "centre_eV": -4.0, "lower_mark_eV": -7.3, "upper_mark_eV": -2.0}, "B 2p": {"electrons_per_atom": 2.5, "centre_eV": -3.99, "lower_mark_eV": -7.8, "upper_mark_eV": -1.9}}, "states_at_the_fermi_level_per_eV_per_atom": 0.56, "mean_states_per_eV_per_atom_in_ranges_from_the_fermi_level": {"−1.5 to 0 eV": 0.51, "−0.3 to 0 eV": 0.53, "0 to 0.3 eV": 0.6, "0 to 1.5 eV": 0.82}, "shares_at_the_fermi_level_percent": {"V 3d": 91, "Si 3p": 3, "B 2p": 1, "the rest": 4}, "states_at_the_fermi_level_per_eV_per_atom_of_its_element": {"V 3d": 0.93, "Si 3p": 0.058, "B 2p": 0.068}}, "ground_state": {"method": "r²SCAN", "program": "our DFT code", "energy_above_hull_meV_per_atom": 1, "magnetic_order": "none"}, "notes_on_the_results": {"notes": ["Within 1.5 eV of the Fermi level the density of states, per eV and atom and averaged over about 0.1 eV, is highest (1.27) at +0.55 eV. It stays above half of that from +0.18 to +1.38 eV. Within 1.5 eV of the Fermi level it is lowest (0.31) at −0.80 eV."]}, "run_times": {"this_property": ["Our DFT code, r²SCAN single point with density of states (18 atoms, 288 k-points, 1,694-point k-mesh for the density of states): 23 s on 16 vCPUs (AMD EPYC)."]}}